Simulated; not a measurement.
{"formula": "BaTa2O3(PO4)2", "space_group": "R-3m", "property": "surface energy and band edges", "of": {"face": "(1 1 -2 0)", "termination": "half a plane of O, with BaTa2O5P2 at 1.36 Å beneath it as cut"}, "method": {"name": "r²SCAN on a slab, with HSE06 for the band edges that are marked so", "program": "dft", "known_error": "In our tests on ten faces, ionisation energies were on average 0.4 eV off in HSE06 and 0.8 in r²SCAN, and up to 1.1 and 1.7 too low (MgO), and seven faces' affinities 0.3 and 0.4 eV off on average, and up to 0.9 and 1.2; the surface energy is untested."}, "notes": ["The band edges are the crystal's own, and leave out the face's states in the gap.", "The cut leaves half of one plane on each side, and a face that ends in a whole plane can have very different values.", "The cut breaks 4.5 Ba–O (3.08 Å), 4.5 P–O (1.55 Å) and 2.2 Ta–O (1.88 Å) bonds per nm², for the two new faces together.", "The slab is bare and stoichiometric. A learned potential (PET-OMat) chose its cut and starting positions, from which r²SCAN relaxed it, with its middle held. A reconstruction may have been missed.", "The values leave out spin–orbit coupling.", "The remaining notes are on the crystal's structure and ground state.", "In a wide-gap oxide of Ti, V, Nb, Ta, Mo or W, the gap in r²SCAN is typically 0 to 15% below the measured edge of absorption, by our tests."], "caution": "Some of these results are doubtful; see the notes after them.", "values": {"surface_energy_J_per_m2": 1.25, "ionisation_energy_eV": 6.82, "electron_affinity_eV": 3.53, "ionisation_energy_hse06_eV": 7.61, "electron_affinity_hse06_eV": 3.26, "gap_at_face_eV": 2.93, "filled_surface_states_above_valence_top_eV": 0.36, "tensile_surface_stress_averaged_over_directions_N_per_m": 1.9, "outer_atoms_move_out_from_slab_middle_A": {"O": {"least": -0.4, "greatest": -0.02}}}, "structure": {"cell": {"a": 5.29, "c": 29.153}, "sites": [["Ba", "3a", 0, 0, 0], ["Ta", "6c", 0, 0, 0.1292], ["P", "6c", 0, 0, 0.3997], ["O", "6c", 0, 0, 0.3481], ["O", "9d", 0.5, 0, 0.5], ["O", "18h", 0.1588, 0.8412, 0.5819]], "relaxed_in": "r²SCAN", "starting_structure": "a calculated one, made by putting other elements into a structure from the Materials Project or the Crystallography Open Database and relaxing it with the learned potential PET-OMat", "slab": {"atoms": 96, "thickness_A": 15.9, "surface_cell": {"a": 9.16, "b": 10.19, "gamma": 72.6}}}, "ground_state": {"method": "r²SCAN", "program": "dft", "energy_above_hull_meV_per_atom": 0, "magnetic_order": "none"}, "notes_on_the_results": {"notes": ["Relaxing forms new P–O bonds of 1.60 Å in place of severed ones.", "It moves O atoms by up to 1.8 Å, so the values are of a face that has rearranged, and may no longer end as it was cut.", "The surface energy isn't converged with thickness: a thinner slab gives 1.37 J/m².", "The surface stress isn't converged with thickness: a thinner slab gives 1.5 N/m."]}, "run_times": {"this_property": ["The learned potential PET-OMat, first guess at the structure, which DFT may not use (16 atoms): 10 s on 4 vCPUs (Intel Xeon).", "The learned potential PET-OMat, screening and relaxations of candidate slabs, 4 runs (at most 128 atoms): from 3.5 min (1 face) to 18 min (12 faces) on 16 vCPUs (AMD EPYC), summing to 33 min.", "r²SCAN relaxation in a fixed cell, 5 runs (cell with vacuum): from 44 s (64 atoms, 8 k-points, 7 steps) to 74 s (96 atoms, 4 k-points, 10 steps) on 16 vCPUs (AMD EPYC), summing to 5.3 min.", "r²SCAN single point, 11 runs: from 16 s (32 atoms, 36 k-points) to 5.6 min (96 atoms, 44 k-points, cell with vacuum) on 16 vCPUs, summing to 12 min.", "r²SCAN single point, 3 runs (16 atoms): from 15 s (64 k-points) to 23 s (80 k-points) on 4 vCPUs (AMD EPYC), summing to 56 s.", "r²SCAN single point with band energies, 2 runs (96 atoms, cell with vacuum): 65 s (12 k-points, bands at 18 k-points) and 1.7 min (6 k-points, bands at 14 k-points) on 16 vCPUs (AMD EPYC).", "r²SCAN single point with band energies, 2 runs (16 atoms, bands at 1 k-point): 8 s (25 k-points) and 8 s (32 k-points) on 4 vCPUs (AMD EPYC).", "HSE06 single point (16 atoms, 25 k-points): 13 s on 16 vCPUs (AMD EPYC).", "HSE06 single point, 2 runs (64 atoms, cell with vacuum): 82 s (4 k-points) and 1.8 min (6 k-points) on 16 vCPUs (AMD EPYC).", "Together these used 15 vCPU-hours.", "These runs were for 4 cuts of its faces together."]}}